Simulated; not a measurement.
{"formula": "ScPtZnAl", "space_group": "F-43m", "property": "plasma frequency and Fermi velocity", "method": {"name": "r²SCAN", "program": "The DFT code and BoltzTraP2 26.3.1", "known_error": "In our tests on 28 metals, its plasma frequencies missed the measured ones by 13% in the median and were mostly too high, most of all in the magnets Fe and FeSn, at 1.7 and 2.6 times the measured."}, "notes": ["BoltzTraP2 interpolated the bands from 286 irreducible k-points. The sums over the Fermi surface are at 300 K, without spin–orbit coupling. The plasma frequency is Drude's, unscreened. All electrons are taken to have one mean free path λ, which isn't calculated. Correlations that make electrons heavier are left out."], "structure": {"cell": {"a": 6.337}, "sites": [["Sc", "4a", 0, 0, 0], ["Pt", "4c", 0.25, 0.25, 0.25], ["Zn", "4d", 0.75, 0.75, 0.75], ["Al", "4b", 0.5, 0.5, 0.5]], "relaxed_in": "r²SCAN", "starting_structure": "a calculated one from the Alexandria database"}, "values": {"plasma_frequency_eV": 4.33, "rms_fermi_velocity_1e5_m_per_s": 5.4, "resistivity_times_mean_free_path_1e-16_ohm_m2": 14.9}, "ground_state": {"method": "r²SCAN", "program": "dft", "energy_above_hull_meV_per_atom": 91, "magnetic_order": "none"}, "notes_on_the_results": {"notes": ["On their own k-mesh, these sums have 0.39 states per eV and atom at the Fermi level."]}, "run_times": {"this_property": ["r²SCAN single point with band energies, 5 runs (4 atoms, 9×9×9 k-mesh): from 9 s (bands at 56 k-points) to 22 s (bands at 320 k-points) on 4 vCPUs (Intel Xeon), summing to 75 s.", "BoltzTraP2, band interpolation and Boltzmann transport, 3 runs (4 atoms, 3 bands): from 6 s (56 irreducible k-points) to 7 s (286 irreducible k-points) on 4 vCPUs (AMD EPYC), summing to 19 s.", "Together these used 6.3 vCPU-minutes."]}}